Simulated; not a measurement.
{"formula": "TaMnNiPt", "space_group": "Pmmm", "property": "optical response and colour of a metal", "method": {"name": "r²SCAN", "program": "dft", "known_error": "In our tests on 21 metals, its reflectance near 633 nm missed the measured one by 4 percentage points in the median, but by 19 to 28 in copper, TiN and AuAl₂, and in an earlier test by 38 in VN."}, "notes": ["The spectrum is that of independent particles, without local fields or spin–orbit coupling. The free electrons' damping isn't calculated, but taken as 0.1 eV. The transitions between bands are smeared by 0.1 eV, and their lifetimes, which would smooth peaks and dips, are left out.", "A reflectance is a flat surface's at normal incidence, and the colour is that of its mirror reflection in daylight. They and ε are means over polarisations. The film is free-standing and has that mean ε, and the sunlight is AM1.5G. The sphere is far smaller than the wavelength, and a value for a range is a mean over photon energy. The dip is the lowest clear local minimum from 390 to 750 nm, and its place is only rough.", "These are the figures of the magnetic order that is given, and can change much with that order. The plasma energy and colour can be far off if the moments are false.", "The lowest plasmon is taken as the first energy at which ε₁ rises through zero with an ε₂ under 2, or under 5 if that zero is sharp. The strongest peak of energy loss can lie far higher. Over 8 eV ε₁ often grazes zero, so the plasmon can be many eV wide, and another zero could have counted. Its energy hasn't been tested against measurement.", "The remaining notes are on the crystal's structure and ground state.", "r²SCAN can give a metal moments that are too large, or that the real one lacks, and can choose the wrong order."], "structure": {"cell": {"a": 3.695, "b": 3.816, "c": 3.913}, "sites": [["Ta", "1a", 0, 0, 0], ["Mn", "1f", 0.5, 0.5, 0], ["Ni", "1d", 0.5, 0, 0.5], ["Pt", "1g", 0, 0.5, 0.5]], "relaxed_in": "r²SCAN", "starting_structure": "a calculated one from the Alexandria database"}, "values": {"unscreened_plasma_energy_of_free_electrons_eV": 4.03, "least_unscreened_plasma_energy_over_polarisations_eV": 3.76, "polarisation_of_plasmon_and_onset": "along c", "lowest_plasmon_eV": 15.2, "interband_onset_eV": null, "reflectance_percent": {"450 nm": 58, "550 nm": 58, "633 nm": 56, "650 nm": 57}, "permittivity_at_633_nm": {"ε1": 8.0, "ε2": 29}, "dip_in_reflectance": {"wavelength_nm": 610, "reflectance_percent": 56}, "interband_ε2": {"0.5 eV": 30, "0.75 eV": 25, "1 eV": 29, "1.25 eV": 36, "1.5 eV": 38, "2 eV": 29, "3 eV": 25, "5 eV": 9.1}, "colour_CIELAB": {"L*": 80, "a*": -1, "b*": -1, "C*": 2}, "sunlight_absorbed_by_an_opaque_piece_percent": 42, "daylight_through_a_10_nm_film_percent": 14, "width_of_hyperbolic_range_eV": 0.0, "absorption_of_a_small_sphere_in_water_um2_per_um3": {"400 to 700 nm": 8.8, "700 to 1350 nm": 3.1}, "mean_interband_ε2_from_800_to_2500_nm": 31}, "ground_state": {"method": "r²SCAN", "program": "dft", "energy_above_hull_meV_per_atom": 93, "magnetic_order": "ferrimagnetic"}, "notes_on_the_results": {"notes": ["The free electrons' plasma energy is 4.03 eV (3.8 along a, 4.1 along b and 4.2 along c). The plasmon is given for light polarised along c, where the crystal conducts best. That polarisation's ε₁ first rises through zero at 0.65 eV, but with an ε₂ of 29 that is too damped to count as a plasmon. The lowest zero that is sharp, or has little loss, is the plasmon at 15.20 eV.", "Up to 8 eV, the mean ε₂ of the transitions between bands has a local peak of 38 at 1.5 eV. For light polarised along c, the ε₂ of the transitions between bands is already over 1 at 0.3 eV, the lowest energy that is looked at, so no onset is given. A clear window, in which it stays under 1 just above the plasmon, is looked for only where the plasmon lies under 5 eV.", "At 633 nm, depending on the polarisation, it reflects 56% along a, 58% along b and 55% along c, a contrast of 3 points.", "The absorption of a small sphere of it in water has no strong, clear peak between 0.5 and 5 eV, but rises to 59 μm² per μm³ by 5 eV. The sphere's plasmon needs ε₁ near −3.5 and a small ε₂.", "From 2.48 eV to 3.08 eV, ε₁ is negative for one polarisation and positive for another, and that is the widest of several such stretches. But to count as hyperbolic it has to be larger in size than ε₂ in both, and no such range is 0.05 eV wide. Within that stretch it comes nearest at 2.72 eV, where ε is 1.4 + 28i along a, −4.1 + 29i along b and 3.3 + 23i along c."]}, "run_times": {"this_property": ["r²SCAN single point with independent-particle optics (4 atoms, 3,744 k-points, 1,872-point k-mesh for the optics, 72 bands, k·p interpolation between the k-points, spin-polarised): 62 s on 16 vCPUs (AMD EPYC)."]}}